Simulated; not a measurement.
{"molecule": "GeMeI2", "what": "The cross section and rate for the ionisation of diiodo(methyl)germanium by electrons, with its polarisability, in the gas", "formula": "CH3GeI2", "ligands": {"Me": "methyl"}, "about": "Each species is calculated as one molecule in vacuum, in its lowest form found. Molecules are chosen to fill series, and some have never been made.", "series": ["The ions of MMeI2, in the gas", "The ions of GeI2X, in the gas", "The ions of GeMeX2, in the gas", "The ions of GeMeₙI2, in the gas", "The ions of GeMe₃₋ₙIₙ, in the gas", "The ions of GeMeIₙ, in the gas"], "method": {"structure": "The lowest form found of the neutral, a doublet, from starts that the learned potential OrbMol-v2 proposed. It was relaxed in ωB97X-D3(BJ), in PySCF.", "cross_section": "The binary-encounter-Bethe (BEB) model of Kim and Rudd (Phys. Rev. A 50, 3954), a formula with no fitted constant, on the binding and kinetic energies of Hartree–Fock orbitals from PySCF 2.15.1. Those are in def2-TZVP. The level with the largest share (90%) of the orbital that ωB97X-D3(BJ)'s ion lacks is moved to ωB97M-V's vertical ionisation energy, as is any that lies above that, and the others keep Hartree–Fock's energies, which are often too deep. The rates depend strongly on those levels, so they're rougher than the peak. It's the total over all the ions that a collision gives, but leaves out excitation followed by autoionisation. Orbitals of like energies are listed together. Atoms beyond Ne have that basis uncontracted, and SBKJC core potentials, after Huo and Kim (Chem. Phys. Lett. 319, 576). Ionisation from those cores is left out.", "on_G₀W₀'s_levels": "The same sum, on ωB97X-D3(BJ)'s orbitals in that basis, with their binding energies from PySCF's G₀W₀ (density-fitted, by analytic continuation), and with no level moved. Each estimates a band of the photoelectron spectrum, without spin–orbit coupling, though beyond about 20 eV a real band often breaks up into satellites. Levels that DFT puts deeper than 40 eV only keep DFT's energies, and are marked so. A level's make-up is Löwdin's, in the free atoms' orbitals. Each spin has levels of its own, which only roughly stand for the ion's multiplets.", "dipole_and_polarisability": "ωB97M-V without its VV10 term, in PySCF, with all electrons in x2c-TZVPPall and diffuse functions. The polarisability is the electronic part alone, from the dipole in small static fields."}, "checks_against_measurements": ["On 13 measured peak cross sections of main-group molecules (etchants, CO2 and halides of Si, Ga, Ge and Sn), BEB on Hartree–Fock's levels is off by a mean of 1.54 Å² (20.6%), and it misses the limits that were set beforehand (20% in values, 50% in their differences, and 85% of those with the right sign). Its mean signed error is -9.8%, and its largest is 3.71 Å². Its differences between related molecules are 38% off, and 10 of the 11 that are clearly not zero have the right sign. On those 13, BEB on G₀W₀'s levels is off by 22.7%, and misses the limits too. On 7 more (alcohols, oxides of nitrogen and C2H2), which are too few to judge, the two are off by 12.5% and 20.6%, or 16.1% and 19.5% with a rough value for SiMe4.", "The rates, and the cross sections away from the peak, aren't checked.", "On 240 measured photoelectron bands up to 20 eV, of 50 small closed-shell molecules with no metal (matched in order), G₀W₀ is off by a mean of 0.24 eV (1.6%) and at most 1.0 eV, which passes the limit of 3% that was set beforehand. On 58 measured first bands of closed shells, many with heavy atoms, G₀W₀ is off by a mean of 0.15 eV (1.3%) and at most 0.5 eV, which passes the limit of 3% that was set beforehand. Radicals' aren't checked.", "On 16 measured polarisabilities (of hydrides, halides, three metallocenes and OsO4), ωB97M-V is off by a mean of 0.31 Å³ (3.6%), which passes the limit of 6% that was set beforehand, as do its trends. It had no case like this one, so this counts as unchecked."], "vertical_ionisation_energy_eV": {"ωB97M-V": 8.06, "PBE0-D3(BJ)": 7.97, "r²SCAN-D4": 7.96, "B2GP-PLYP-D3(BJ)": 7.91, "CCSD(T)": 7.93}, "Hartree–Fock_orbitals_[binding_eV,kinetic_eV,electrons]": [[8.9, 16.0, 1, "moved to the ionisation energy"], [9.9, 13.8, 2], [10.1, 13.0, 1], [10.3, 14.8, 2], [10.4, 13.2, 1], [10.7, 12.1, 1], [11.4, 12.0, 1], [11.7, 13.9, 1], [12.2, 13.9, 1], [12.2, 17.0, 1], [12.8, 19.3, 1], [16.1, 25.2, 4], [17.1, 14.5, 1], [18.3, 13.8, 1], [24.2, 10.3, 2], [24.8, 12.7, 2], [26.7, 28.1, 2], [306.1, 435.9, 2]], "BEB_cross_section_Å²": {"10 eV": 0.338, "12 eV": 1.87, "15 eV": 4.91, "20 eV": 9.09, "30 eV": 13.9, "50 eV": 16.7, "70 eV": 16.5, "100 eV": 15.1, "200 eV": 11.0, "500 eV": 6.07, "1000 eV": 3.58}, "its_peak": {"eV": 56, "Å²": 16.8}, "BEB_rate_coefficient_for_Maxwellian_electrons_m³_per_s": {"kT = 2 eV": {"value": 9.4e-16, "with_the_methods'_highest_and_lowest_ionisation_energies": [9.4e-16, 9.7e-16]}, "kT = 3 eV": {"value": 6.4e-15, "with_the_methods'_highest_and_lowest_ionisation_energies": [6.4e-15, 6.5e-15]}, "kT = 5 eV": {"value": 3.4e-14, "with_the_methods'_highest_and_lowest_ionisation_energies": [3.4e-14, 3.5e-14]}, "kT = 10 eV": {"value": 1.5e-13, "with_the_methods'_highest_and_lowest_ionisation_energies": [1.5e-13, 1.5e-13]}}, "on_G₀W₀'s_levels": {"G₀W₀_levels_[binding_eV,kinetic_eV,electrons,make-up]": [[8.3, 16.8, 1, "43% I 5p, 34% Ge 4p"], [9.6, 13.7, 3, "100% I 5p"], [9.9, 13.4, 1, "99% I 5p"], [9.9, 15.3, 2, "89% I 5p"], [10.3, 12.3, 1, "86% I 5p"], [10.8, 12.3, 1, "75% I 5p, 20% Ge 4p"], [11.3, 14.3, 1, "70% I 5p, 20% Ge 4p"], [11.6, 14.4, 1, "72% I 5p"], [11.6, 17.7, 1, "41% I 5p, 28% C 2p"], [12.0, 19.2, 1, "34% I 5p, 34% C 2p"], [15.0, 25.4, 4, "58% C 2p, 35% H 1s"], [15.9, 14.5, 1, "37% Ge 4s, 22% I 5p"], [16.5, 14.2, 1, "42% Ge 4s"], [20.9, 10.5, 2, "88% I 5s"], [21.7, 19.5, 2, "54% I 5s"], [23.0, 21.9, 2, "32% C 2s, 24% I 5s"], [280.1, 435.5, 2, "99% C 1s", "DFT's"]], "BEB_cross_section_Å²": {"10 eV": 0.407, "12 eV": 2.34, "15 eV": 5.64, "20 eV": 10.2, "30 eV": 15.5, "50 eV": 18.3, "70 eV": 18.0, "100 eV": 16.4, "200 eV": 11.9, "500 eV": 6.51, "1000 eV": 3.83}, "its_peak": {"eV": 54, "Å²": 18.4}, "BEB_rate_coefficient_for_Maxwellian_electrons_m³_per_s": {"kT = 2 eV": 1.1e-15, "kT = 3 eV": 7.4e-15, "kT = 5 eV": 3.9e-14, "kT = 10 eV": 1.7e-13}, "agreement": "Its first level, at 8.27 eV, is 1% above ωB97M-V's vertical ionisation energy without its spin–orbit shift. Its peak is 9% above that on Hartree–Fock's levels, and its rate at kT = 3 eV is 16% above theirs."}, "in_ωB97M-V": {"dipole_moment_D": 2.16, "mean_polarisability_Å³": 18.1}, "atoms_in_ωB97X-D3(BJ)_Å": "Ge 0.000 0.000 0.000; C 0.368 -1.826 -0.609; H -0.401 -2.481 -0.195; H 1.350 -2.138 -0.252; H 0.333 -1.860 -1.698; I -2.278 0.639 -0.799; I 0.030 0.010 2.497", "run_times": ["ωB97X-D3(BJ) relaxations of a neutral species, with its vibrations, and its single points in four functionals and with spin–orbit coupling, and its ions at that structure, its Hartree–Fock orbitals and its dipole in small fields, in PySCF (7 atoms): 636 s on 8 vCPUs (Intel Xeon).", "ωB97X-D3(BJ) single points of a neutral and its cation, with the neutral's Hartree–Fock orbitals and G0W0 levels, in PySCF (7 atoms): 83 s on 4 vCPUs (Intel Xeon)."]}